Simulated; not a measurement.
{"formula": "KF·4H2O", "space_group": "P2_1/c", "property": "relaxed structure and formation energy", "method": {"name": "r²SCAN+rVV10", "program": "dft", "known_error": "On layered crystals in our tests, it missed measured formation enthalpies by 0.08 eV per atom and volumes by 1.9% on average. Its competing phases and elements may have used one too. Put on one zero, their energies agreed within 0.13 meV per atom in nine of ten, but about one magnetic run in fifty ended in another state."}, "notes": ["The hull is built from a list of measured and predicted phases of these elements, in the same method. Most of those were relaxed by a learned potential and then loosely by DFT, which in a few left the potential's cell as it was.", "The formation energy leaves out zero-point energy, which matters with so much hydrogen.", "A label such as O1 counts that element's sites, in the structure's order.", "The formation energy is relative to bcc K, O₂ molecules, H₂ molecules and F₂ molecules.", "Our list of phases has no other structure of this formula, so none was compared.", "The gap in r²SCAN+rVV10 is typically 20 to 30% too narrow, by our tests."], "structure": {"cell": {"a": 6.69, "b": 13.091, "c": 6.545, "beta": 90.5}, "sites": [["K", "4e", 0.1644, 0.1307, 0.5002], ["O", "4e", 0.0458, 0.1745, 0.108], ["O", "4e", 0.2143, 0.5691, 0.8885], ["O", "4e", 0.3016, 0.062, 0.8725], ["O", "4e", 0.4631, 0.6856, 0.1373], ["H", "4e", 0.0907, 0.6614, 0.4375], ["H", "4e", 0.1299, 0.1304, 0.0231], ["H", "4e", 0.2524, 0.5887, 0.7508], ["H", "4e", 0.3079, 0.6063, 0.9774], ["H", "4e", 0.304, 0.5097, 0.4141], ["H", "4e", 0.4334, 0.088, 0.9122], ["H", "4e", 0.4088, 0.7469, 0.6048], ["H", "4e", 0.4182, 0.6693, 0.2753], ["F", "4e", 0.337, 0.6314, 0.5098]], "relaxed_in": "r²SCAN+rVV10", "before_relaxation": {"source": "a measured one from the Crystallography Open Database", "space_group": "P2_1/c", "cell": {"a": 6.8, "b": 13.29, "c": 6.64, "beta": 90.7}, "sites": [["K", "4e", 0.1668, 0.131, 0.4987], ["O", "4e", 0.0444, 0.1754, 0.1062], ["O", "4e", 0.2093, 0.5688, 0.8847], ["O", "4e", 0.303, 0.0618, 0.8685], ["O", "4e", 0.4625, 0.686, 0.1356], ["H", "4e", 0.108, 0.667, 0.449], ["H", "4e", 0.14, 0.13, 0.02], ["H", "4e", 0.24, 0.585, 0.765], ["H", "4e", 0.3, 0.61, 0.98], ["H", "4e", 0.326, 0.507, 0.418], ["H", "4e", 0.419, 0.088, 0.896], ["H", "4e", 0.423, 0.745, 0.591], ["H", "4e", 0.448, 0.665, 0.254], ["F", "4e", 0.3367, 0.6309, 0.5089]]}}, "values": {"formation_energy_eV_per_atom": -1.344, "energy_above_hull_meV_per_atom": 0, "cohesive_energy_eV_per_atom": 3.62, "band_gap_eV": 5.83, "gap_is_direct": false, "least_direct_gap_eV": 5.85, "density_g_per_cm3": 1.51, "volume_Å3_per_atom": 10.23, "magnetic_order": "none", "dimensions_of_bonding": 2, "is_polar": false, "nearest_neighbours_Å": {"O–H": 0.97, "H–F": 1.7, "K–O": 2.74}, "neighbours": {"K": "6 O (2 at 2.74, 2 at 2.75 and 2 at 2.76 Å) [KO₆ octahedron, angles 83 to 100°]", "O1 and O2": "2 H at 0.97 to 0.98 Å (104 to 105° apart) and 2 K at 2.74 to 2.76 Å (K–O–K 95 to 111°)", "O3 and O4": "2 H at 0.98 Å (104 to 106° apart) and 1 K at 2.75 Å", "H1 and H3": "1 O at 0.97 Å, facing 1 F at 1.75 to 1.77 Å (O–H···F 175 to 177°)", "H2 and H4": "1 O at 0.98 Å, facing 1 O at 1.76 to 1.80 Å (O–H···O 174°)", "H5, H6, H7 and H8": "1 O at 0.98 Å, facing 1 F at 1.70 to 1.72 Å (O–H···F 170 to 178°)", "F": "6 H at 1.70 to 1.77 Å"}, "lowest_mixture_of_other_formulas": [{"formula": "KF·2H2O", "space_group": "Pmc2_1", "share_of_atoms": 0.571, "formation_energy_eV_per_atom": -1.552, "structure_is_from": "the Materials Project"}, {"formula": "H2O", "space_group": "R-3", "share_of_atoms": 0.429, "formation_energy_eV_per_atom": -1.067, "structure_is_from": "the Materials Project"}], "energy_above_that_mixture_meV_per_atom": 0}, "measured": ["Measured at an unlisted temperature: a = 6.800 Å, b = 13.290 Å, c = 6.640 Å and β = 90.70° (Beurskens and Jeffrey, Journal of Chemical Physics 41, 917, 1964; COD 1528354). The relaxed volume is 4.5% smaller. In the measured cell, the relaxed fractional coordinates put every atom but H within 0.05 Å of its measured place, and every H within 0.26 Å. A measured place of H is often rough, above all where it was found with X-rays, which hardly see H and put it too near the atom that it is bonded to.", "Measured: density 1.45 g/cm³.", "Measured: density 1.455 g/cm³ (291 K).", "Measured: formation enthalpy -418 kcal/mol for KF(H2O)4 (298 K).", "Measured: formation enthalpy -418 kcal/mol for KF(H2O)4, or -1.295 eV/atom (298 K).", "Measured: volume 10.71 Å³/atom (diffraction)."], "notes_on_the_results": {"notes": ["DFT reaches this structure both by itself and after a learned potential has taken the relaxation's first steps. No distortion of lower symmetry was looked for, except any that an order of spins or orbitals brings, so the crystal may be unstable against one.", "The strongest bonds, judged by their lengths, form layers and single F atoms, and the shortest contact between those is H–F at 1.70 Å. Between atoms other than H it is O–F at 2.67 Å.", "The relaxed crystal is itself among the listed phases, one from the Materials Project, and the Materials Project or the COD lists a sample in its space group.", "No moments survive from a start with parallel spins.", "The band gap is indirect, from a point near k = (0.25, 0, −0.5) to Γ. The least direct gap lies at Γ. Here k is in the reciprocal axes of the conventional cell."]}, "run_times": {"relaxation_and_ground_state": ["The learned potential PET-MAD, first guess at the structure, which DFT may not use (56 atoms): 41 s on 4 vCPUs (AMD EPYC).", "r²SCAN+rVV10 single point, 2 runs (56 atoms, 16 k-points, spin-polarised): 14 to 15 s each on 16 vCPUs (AMD EPYC).", "r²SCAN+rVV10 relaxation, 4 runs (56 atoms): from 11 s (12 k-points, 5 steps) to 20 s (64 k-points, 2 steps) on 16 vCPUs (AMD EPYC), summing to 62 s.", "r²SCAN+rVV10 single point with band energies, 2 runs (56 atoms, 16 k-points): 13 s (bands at 15 k-points) and 22 s (bands at 75 k-points) on 16 vCPUs (AMD EPYC).", "Together these used 36 vCPU-minutes."]}}